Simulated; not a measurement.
{"formula": "SrMgB2O5", "space_group": "P2_1/c", "property": "elastic stiffness", "method": {"name": "r²SCAN, from the stresses under strains of about 1% with the atoms relaxed, at 0 K", "program": "dft", "known_error": "In our tests of r²SCAN on semiconductors and insulators without moments, the bulk modulus was typically 6% from the measured one (167 crystals), and the shear modulus 4%, mostly too high (57)."}, "notes": ["The constants are the independent ones, in Voigt's notation, with x along a and y in the plane of a and b.", "The first three moduli are a polycrystal's, as Hill's means of Reuss's and Voigt's bounds, and they give the sound speeds and the Debye temperature. The hydrostatic bulk modulus is a single crystal's, in the limit of zero pressure. The minimum conductivity is Cahill's estimate of what vibrations alone would carry in the same solid fully disordered, at high temperature, and isn't the crystal's.", "An elastically stable crystal can still have unstable vibrations.", "The remaining notes are on the crystal's structure and ground state.", "The gap in r²SCAN is typically 20 to 30% too narrow, by our tests."], "caution": "Some of these results are doubtful; see the notes after them.", "structure": {"cell": {"a": 6.466, "b": 5.333, "c": 12.036, "beta": 102.59}, "sites": [["Sr", "4e", 0.1852, 0.1097, 0.1905], ["Mg", "4e", 0.347, 0.5857, 0.3945], ["B", "4e", 0.183, 0.0904, 0.4325], ["B", "4e", 0.3558, 0.6334, 0.1172], ["O", "4e", 0.1281, 0.1817, 0.8845], ["O", "4e", 0.1514, 0.6226, 0.8699], ["O", "4e", 0.2849, 0.082, 0.5493], ["O", "4e", 0.3774, 0.6036, 0.2303], ["O", "4e", 0.3978, 0.6493, 0.5666]], "relaxed_in": "r²SCAN", "starting_structure": "a calculated one from the Materials Project"}, "values": {"bulk_modulus_GPa": 89.1, "shear_modulus_GPa": 38.7, "young_modulus_GPa": 101, "poisson_ratio": 0.31, "elastically_stable": true, "elastic_constants_GPa": {"C11": 92.8, "C12": 45.2, "C13": 51.6, "C22": 213, "C23": 80.5, "C33": 235, "C44": 66.3, "C55": 26.7, "C66": 19.3, "C15": -3.7, "C25": -9.4, "C35": -1.1, "C46": -16.8}, "density_g_per_cm3": 3.5, "hydrostatic_bulk_modulus_GPa": 78.6, "bulk_modulus_bounds_GPa": [78.6, 99.6], "shear_modulus_bounds_GPa": [30.6, 46.7], "universal_anisotropy_index": 2.9, "bulk_over_shear_modulus": 2.3, "young_moduli_along_x_y_z_GPa": [77.2, 174, 190], "linear_compressibilities_along_x_y_z_per_TPa": [8.88, 2.32, 1.52], "longitudinal_sound_speed_km_per_s": 6.34, "transverse_sound_speed_km_per_s": 3.32, "mean_sound_speed_km_per_s": 3.72, "debye_temperature_K": 494, "minimum_lattice_thermal_conductivity_W_per_m_K": 1.4}, "measured": ["Measured: density 3.499 g/cm³ (calculated from X-ray cell, X-ray diffraction)."], "ground_state": {"method": "r²SCAN", "program": "dft", "energy_above_hull_meV_per_atom": 0, "magnetic_order": "none"}, "notes_on_the_results": {"notes": ["The crystal is so anisotropic that its polycrystal's shear modulus, and what follows from that, is only a rough guide."]}, "run_times": {"this_property": ["r²SCAN relaxation in a fixed cell for the elastic constants, 9 runs (36 atoms, 48 k-points): from 21 s to 41 s (both of those: 7 steps) on 16 vCPUs (AMD EPYC), summing to 4.5 min."]}}